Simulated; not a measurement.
{"formula": "Gd3Bi2O8", "space_group": "Cm", "property": "electric field gradients and quadrupole couplings", "method": {"name": "r²SCAN", "program": "dft", "known_error": "In our tests on 74 crystals, none a known magnet or with a U, 83 quadrupole couplings lay typically 10% from the measured ones, but small ones can be far off, and in four salts with nearly degenerate d orbitals Fe's Mössbauer splittings were mostly 1.6 to 3 times too large."}, "notes": ["The gradients are for atoms at rest. Vzz is the tensor's principal value of largest size. A coupling is the size of eQVzz/h, for the isotope's tabulated quadrupole moment Q (Stone, IAEA, INDC(NDS)-0833, 2021, and for Bi arXiv:2503.19488). A site's number counts its element's sites in the structure's order. The gradients are calculated with harder PAW data than usual, which can change the gradients at elements other than Bi by about a tenth.", "Spin–orbit coupling is left out, which can move the gradients at and beside Gd and Bi. In our tests it moved some heavy elements' by next to nothing, and Bi's in Bi₂Se₃ by over half.", "The gradient at Gd1, Gd2 and Gd3 is less sure than the known error says: in our tests on three metals, Gd's was 0.4 to 1.6 times the measured one.", "The gradients are those of the magnetic state, whose order, uneven filling of the orbitals or slight distortion can give a site a gradient or an asymmetry that the structure's symmetry forbids. Where it makes a site's atoms differ, the largest is given. An NQR line leaves out the hyperfine field of that order, which would split it.", "The remaining notes are on the crystal's structure and ground state.", "The ground state's band edges weren't searched for again with spin–orbit coupling, so its gap with that may be too wide. The ground state's two gaps alone don't show whether spin–orbit coupling has inverted the bands.", "r²SCAN can choose the wrong magnetic order, or give one to a crystal that really has none."], "caution": "Some of these results are doubtful; see the notes after them.", "values": {"sites": {"Gd1": {"Vzz_1e21_V_per_m2": -14.0, "asymmetry": 0.94, "isotope": "155Gd", "quadrupole_coupling_size_MHz": 429, "highest_NQR_line_MHz": 244}, "Gd2": {"Vzz_1e21_V_per_m2": 6.47, "asymmetry": 0.63, "isotope": "155Gd", "quadrupole_coupling_size_MHz": 199, "highest_NQR_line_MHz": 106}, "Gd3": {"Vzz_1e21_V_per_m2": 11.5, "asymmetry": 0.24, "isotope": "155Gd", "quadrupole_coupling_size_MHz": 353, "highest_NQR_line_MHz": 178}, "Bi1": {"Vzz_1e21_V_per_m2": 14.7, "asymmetry": 0.2, "Vzz_axis": "at 77° to its shortest bond (to O)", "isotope": "209Bi", "quadrupole_coupling_size_MHz": 150, "highest_NQR_line_MHz": 25.0}, "Bi2": {"Vzz_1e21_V_per_m2": 29.1, "asymmetry": 0.83, "Vzz_axis": "at 85° to its shortest bond (to O)", "isotope": "209Bi", "quadrupole_coupling_size_MHz": 297, "highest_NQR_line_MHz": 46.7}, "O1": {"Vzz_1e21_V_per_m2": 2.39, "asymmetry": 0.8, "isotope": "17O", "quadrupole_coupling_size_MHz": 1.48, "highest_NQR_line_MHz": 0.403}, "O2": {"Vzz_1e21_V_per_m2": 10.8, "asymmetry": 0.04, "isotope": "17O", "quadrupole_coupling_size_MHz": 6.69, "highest_NQR_line_MHz": 2.01}, "O3": {"Vzz_1e21_V_per_m2": 10.6, "asymmetry": 0.15, "isotope": "17O", "quadrupole_coupling_size_MHz": 6.58, "highest_NQR_line_MHz": 1.97}, "O4": {"Vzz_1e21_V_per_m2": 2.64, "asymmetry": 0.43, "isotope": "17O", "quadrupole_coupling_size_MHz": 1.63, "highest_NQR_line_MHz": 0.474}, "O5": {"Vzz_1e21_V_per_m2": -1.52, "asymmetry": 0.92, "isotope": "17O", "quadrupole_coupling_size_MHz": 0.939, "highest_NQR_line_MHz": 0.252}, "O6": {"Vzz_1e21_V_per_m2": 5.94, "asymmetry": 0.3, "isotope": "17O", "quadrupole_coupling_size_MHz": 3.68, "highest_NQR_line_MHz": 1.08}, "O7": {"Vzz_1e21_V_per_m2": 5.76, "asymmetry": 0.24, "isotope": "17O", "quadrupole_coupling_size_MHz": 3.57, "highest_NQR_line_MHz": 1.06}, "O8": {"Vzz_1e21_V_per_m2": -5.29, "asymmetry": 0.78, "isotope": "17O", "quadrupole_coupling_size_MHz": 3.27, "highest_NQR_line_MHz": 0.898}}}, "structure": {"cell": {"a": 13.106, "b": 3.735, "c": 9.614, "beta": 120.55}, "sites": [["Gd", "2a", 0, 0, 0], ["Gd", "2a", 0.1675, 0, 0.7516], ["Gd", "2a", 0.5544, 0, 0.374], ["Bi", "2a", 0.3813, 0, 0.6203], ["Bi", "2a", 0.7773, 0, 0.1812], ["O", "2a", 0.1714, 0, 0.5049], ["O", "2a", 0.1973, 0, 0.0166], ["O", "2a", 0.3558, 0, 0.3378], ["O", "2a", 0.3719, 0, 0.8584], ["O", "2a", 0.5814, 0, 0.6367], ["O", "2a", 0.6045, 0, 0.1678], ["O", "2a", 0.9485, 0, 0.1954], ["O", "2a", 0.9749, 0, 0.7411]], "relaxed_in": "r²SCAN", "starting_structure": "a calculated one from the Materials Project"}, "ground_state": {"method": "r²SCAN", "program": "dft", "energy_above_hull_meV_per_atom": 98, "magnetic_order": "antiferromagnetic"}, "notes_on_the_results": {"notes": ["By Löwdin's projections, Bi1's p orbital along the axis of Vzz holds 0.53 electrons, and the two across it 0.56 each on average; Bi2's p orbital along the axis of Vzz holds 0.53 electrons, and the two across it 0.56 each on average. These counts move charge from anions to cations, so they compare only between sites with like neighbours, and to about 0.03 electron. In our tests an imbalance of under 0.2 electron followed the gradient poorly.", "Where the asymmetry is near 1, Vzz's sign and axis say little.", "The remaining notes are on the crystal's structure and ground state.", "In r²SCAN, a gap as narrow as this crystal's is often half the real one, or less."]}, "run_times": {"this_property": ["r²SCAN single point with electric field gradients (26 atoms, 270 k-points, spin-polarised, 800 eV cutoff): 8.0 min on 32 vCPUs (AMD EPYC).", "r²SCAN single point (26 atoms, 270 k-points, spin-polarised): 4.3 min on 16 vCPUs (AMD EPYC).", "Together these used 5.4 vCPU-hours."]}}